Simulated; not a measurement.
{"formula": "Mg2NiIr", "space_group": "P4/mmm", "property": "relaxed structure and formation energy", "method": {"name": "r²SCAN", "program": "our DFT code", "known_error": "On magnetic metals in our tests, it missed measured formation enthalpies by 0.08 eV per atom and volumes by 2% on average. Its competing phases and elements may have used any of our builds. Put on one zero, their energies agreed within 0.13 meV per atom in nine of ten, but about one magnetic run in fifty ended in another state."}, "notes": ["A learned potential took the relaxation's first steps, and DFT finished it. No distortion of lower symmetry was looked for, except any that an order of spins or orbitals brings, so the crystal may be unstable against one.", "The values with spin–orbit coupling rest on a further run, with no atom moved and the spins started along c. All the others leave it out. In our tests on six compounds, our DFT code and VASP differed by 0.01 eV per atom on average in the coupling's effect on the formation energy.", "The hull is built from a list of measured and predicted phases of these elements, in the same method. Most of those were relaxed by a learned potential and then loosely by DFT, which in a few left the potential's cell as it was.", "In our tests the cohesive energies of 22 transition metals missed by 0.4 eV per atom on average, and a compound carries its elements' errors in proportion.", "The states at the Fermi level are averaged over about 0.1 eV.", "The formation energy is relative to hcp Mg, ferromagnetic fcc Ni and fcc Ir."], "caution": "Some of these results are doubtful; see the notes after them.", "structure": {"cell": {"a": 4.263, "c": 3.141}, "sites": [["Mg", "2e", 0, 0.5, 0.5], ["Ni", "1a", 0, 0, 0], ["Ir", "1c", 0.5, 0.5, 0]], "relaxed_in": "r²SCAN", "before_relaxation": {"source": "a calculated one from the Alexandria database", "space_group": "P4/mmm", "cell": {"a": 4.308, "c": 3.164}, "sites": [["Mg", "2e", 0, 0.5, 0.5], ["Ni", "1a", 0, 0, 0], ["Ir", "1c", 0.5, 0.5, 0]]}}, "values": {"formation_energy_eV_per_atom": -0.247, "energy_above_hull_meV_per_atom": 67, "cohesive_energy_eV_per_atom": 4.05, "band_gap_eV": 0.0, "states_at_fermi_level_per_eV_per_atom": 0.37, "unenhanced_sommerfeld_coefficient_mJ_per_K2_per_mol_of_atoms": 0.88, "density_g_per_cm3": 8.71, "volume_Å3_per_atom": 14.27, "magnetic_order": "antiferromagnetic", "kind_of_order_is_decided_in_this_method": false, "net_moment_μB_per_formula_unit": 0.0, "formation_energy_with_spin_orbit_eV_per_atom": -0.233, "band_gap_with_spin_orbit_eV": 0.0, "states_at_fermi_level_with_spin_orbit_per_eV_per_atom": 0.38, "dimensions_of_bonding": 3, "is_polar": false, "nearest_neighbours_Å": {"Mg–Ir": 2.65, "Mg–Ni": 2.65}, "neighbours": {"Mg": "4 Ni at 2.65 Å, 4 Ir at 2.65 Å and 4 Mg at 3.01 Å", "Ni": "8 Mg at 2.65 Å and 4 Ir at 3.01 Å", "Ir": "8 Mg at 2.65 Å and 4 Ni at 3.01 Å"}, "shortest_distances_of_other_pairs_Å": {"Ni–Ni": 3.14, "Ir–Ir": 3.14}, "lowest_mixture_of_other_formulas": [{"formula": "Mg2Ni3Ir", "space_group": "P6_3/mmc", "share_of_atoms": 0.5, "formation_energy_eV_per_atom": -0.262, "structure_is_by_analogy": true}, {"formula": "Mg3Ir", "space_group": "P6_3cm", "share_of_atoms": 0.333, "formation_energy_eV_per_atom": -0.35, "structure_is_from": "the Materials Project"}, {"formula": "MgIr", "space_group": "Cmce", "share_of_atoms": 0.167, "formation_energy_eV_per_atom": -0.401, "structure_is_from": "the Materials Project"}], "energy_above_that_mixture_meV_per_atom": 67}, "notes_on_the_results": {"notes": ["Another structure of this formula, one from the Materials Project in space group Fm-3m, lies 5 meV per atom below the crystal, which counts as a tie, and has nearly the same volume.", "The magnetic order is undecided, since the lowest states are too close to rank with confidence. DFT often gives a metal weak moments that the real one lacks, so this one's may not be real."]}, "run_times": {"relaxation_and_ground_state": ["The learned potential PET-OMat, first guess at the structure, which DFT may not use (4 atoms): 7 s on 4 vCPUs (Intel Xeon).", "Our DFT code, r²SCAN single point, 9 runs: from 4 s (4 atoms, 512 k-points, light settings) to 35 s (16 atoms, 128 k-points, spin-polarised, light settings) on 4 vCPUs, summing to 1.8 min.", "Our DFT code, r²SCAN single point, 2 runs (spin-polarised): 17 s (8 atoms, 1,792 k-points) and 33 s (16 atoms, 896 k-points) on 16 vCPUs (AMD EPYC).", "Our DFT code, r²SCAN relaxation (4 atoms, 648 k-points, spin-polarised, 5 steps): 23 s on 4 vCPUs (Intel Xeon).", "Our DFT code, r²SCAN relaxation, 4 runs: from 7 s (4 atoms, 3,584 k-points, 5 steps) to 59 s (16 atoms, 896 k-points, spin-polarised, 4 steps) on 16 vCPUs, summing to 95 s.", "Our DFT code, r²SCAN single point with band energies (16 atoms, 896 k-points, bands at 210 k-points, spin-polarised): 1.7 min on 16 vCPUs (Intel Xeon).", "Our DFT code, r²SCAN single point with density of states (16 atoms, 120 k-points, 960-point k-mesh for the density of states, spin-polarised): 22 s on 16 vCPUs (AMD EPYC).", "Our DFT code, r²SCAN+SOC single point with density of states (16 atoms, 120 k-points, 960-point k-mesh for the density of states): 55 s on 16 vCPUs (AMD EPYC).", "Together these used 96 vCPU-minutes."]}}